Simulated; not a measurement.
{"material": "P6₃/mmc Ti₂AlN(0001) on C2/m NbAs₂(10-1)", "family": "joints between two conductors", "design": {"substrate": "NbAs2", "film": "Ti2AlN", "fit": 1}, "method": "One abrupt interface between two stoichiometric slabs in vacuum, at 0 K, with the film strained to the substrate. Indices are on the axes of each space group's standard setting. Each crystal was relaxed beforehand in r²SCAN+rVV10 in VASP. The learned potential PET-MAD ranked its faces and endings, and with D3 chose the arrangement, and but for magnetic metals and some other magnets set the film's thinning and inner displacements and each slab's far face, which DFT holds as they are. r²SCAN+rVV10 in our DFT code (PAW, 480 eV, dipole correction) relaxed up to 6 Å on each side of the interface, and the same atoms of each slab alone, for up to three pairs of endings. The values are those of the pair with the highest work of separation less the cost of its two cuts, which is the potential's less what the bare slabs gain in DFT.", "check_against_measurements": {"summary": "The works were compared with published values for 30 pairs. The 6 pairs of solid elements, whose values rest on estimated surface energies, were 0.27 J/m² off (root mean square), but the 24 of a metal on a carbide, nitride or boride, mostly measured as liquid drops and then raised by 28% (the median by which the solid metals' calculated surface energies exceed their liquids' measured surface tensions), were 1.3 J/m² too high on average, and their differences hardly beat predicting none (1.15 against 1.26 J/m²). The work functions of 41 faces, nearly all of elements, were 0.31 eV off, and 0.11 eV too low on average. Works between other compounds, and the distance, are unchecked. About a fifth of the library was added after this comparison: most of its magnets, ordered alloys and semimetals, every crystal of over 24 atoms, and those with Pr, Nd or a noble gas.", "properties": {"work of separation": {"bar": "missed, with an error in a change of 1.18 J/m², against a bar of 0.45 and 1.44 for predicting no change", "least_change_taken_as_resolved": "1.45 J/m²"}, "contact potential": {"bar": "missed, with an error in a change of 0.41 eV, against a bar of 0.30 and 0.82 for predicting no change", "least_change_taken_as_resolved": "0.45 eV"}}}, "warnings": ["Nothing tests how far the two crystals would react in time, or whether this interface could be grown. Other faces, endings or oxygen contents can give very different values."], "caution": "Some of these results are doubtful; see the notes after them.", "substrate": {"formula": "NbAs2", "space_group": "C2/m", "lattice_lengths_A": [9.362, 3.405, 7.82], "face": "(10-1)", "cells_in_the_ending": 1, "outer_planes_before_relaxing": "As, As at 0.6 Å, Nb at 1.2 Å, Nb at 1.7 Å", "on_the_relaxed_bare_face": "each element's outermost atom lies at a depth of 0.0 Å for As and 1.2 Å for Nb", "bare_work_function_eV": 5.08}, "film": {"formula": "Ti2AlN", "space_group": "P6_3/mmc", "lattice_lengths_A": [2.975, 2.975, 13.605], "face": "(0001)", "cells_in_the_ending": 1, "outer_planes_before_relaxing": "Ti, N at 1.2 Å, Ti at 2.3 Å", "on_the_relaxed_bare_face": "each element's outermost atom lies at a depth of 0.0 Å for Ti, 1.2 Å for N and 4.6 Å for Al", "note": "The lattice lengths are the unstrained crystal's, and the bare levels the strained film's.", "bare_work_function_eV": 4.88}, "fit": "12 cells of Ti₂AlN(0001) on 3 of NbAs₂(10-1), with [1-210] along [101], in 89.5 Å² and 168 atoms; the film is strained by −0.9% and −1.8% in the plane and +0.9% along its normal", "values": {"work_of_separation_J_per_m2": 3.33, "shortest_distance_across_A": 2.34, "contact_potential_eV": -0.2}, "standard_errors": {"contact_potential_eV": 0.08}, "definitions": {"work_of_separation_J_per_m2": "The energy to part the interface into two relaxed slabs, with the film still strained.", "shortest_distance_across_A": "The shortest distance between an atom of the substrate and one of the film.", "contact_potential_eV": "The film's work function less the substrate's, on the bare faces that join.", "standard_errors": "Rough allowances for tied endings, a field in a slab, charge in r²SCAN's bands or a semimetal's gap on the k-mesh. They aren't statistical, and leave out the method's own error."}, "search": ["the learned potential PET-MAD, with D3's dispersion, relaxed 32 placings of 2 pairs of endings, and has a work of separation of 4.06 J/m² for this one", "NbAs₂ ends, before relaxing and in one cell of its face, in As, As at 0.6 Å, Nb at 1.2 Å, Nb at 1.7 Å", "Ti₂AlN ends, before relaxing and in one cell of its face, in Ti, N at 1.2 Å, Ti at 2.3 Å"], "other_endings": [], "bonding": "shortest distance across 2.34 Å (Ti–As, the film's atom first); contacts within 1.17 times their covalent radii and 0.7 Å of both atoms' shortest: Ti–As 16.8 per nm² at 2.34–2.92 Å, Ti–Nb 5.6 per nm² at 2.98–3.78 Å", "structure": {"cell_A": [[0.0, 8.761, 0.0], [-10.214, 0.0, 0.0], [0.0, 0.0, 40.32]], "symbols": "As As Nb Nb As As As As Nb Nb As As As As Nb Nb As As As As Nb Nb As As As As Nb Nb As As As As Nb Nb As As As As Nb Nb As As As As Nb Nb As As As As Nb Nb As As As As Nb Nb As As As As Nb Nb As As As As Nb Nb As As Al Ti N Ti Al Ti N Ti Al Ti N Ti Al Ti N Ti Al Ti N Ti Al Ti N Ti Al Ti N Ti Al Ti N Ti Al Ti N Ti Al Ti N Ti Al Ti N Ti Al Ti N Ti Al Ti N Ti Al Ti N Ti Al Ti N Ti Al Ti N Ti Al Ti N Ti Al Ti N Ti Al Ti N Ti Al Ti N Ti Al Ti N Ti Al Ti N Ti Al Ti N Ti Al Ti N Ti", "substrate_atoms": 72, "positions_from_the_learned_potential_A": [[-6.81, 8.43, 6.8], [-3.4, 3.32, 7.28], [-5.11, 1.44, 7.94], [-5.11, 7.22, 8.47], [-6.81, 5.17, 8.82], [-3.41, 0.16, 9.66], [-5.11, 2.64, 10.32], [-5.11, 6.36, 10.97], [-3.41, 4.38, 11.46], [-6.81, 1.38, 12.05], [-5.11, 8.16, 12.58], [-5.11, 3.12, 13.22], [-6.81, 5.56, 13.94], [-3.4, 0.52, 14.58], [-5.11, 7.31, 15.12], [-5.09, 4.34, 15.7], [-6.79, 2.35, 16.14], [-3.4, 6.05, 16.87], [-5.11, 8.46, 17.52], [-5.04, 3.48, 18.28], [-3.4, 1.45, 18.71], [-6.96, 7.25, 19.33], [-5.09, 5.41, 20.05], [-5.15, 0.2, 20.27], [-3.4, 8.43, 6.8], [-0.0, 3.32, 7.28], [-1.71, 1.44, 7.94], [-1.7, 7.22, 8.47], [-3.4, 5.17, 8.82], [-0.0, 0.16, 9.66], [-1.7, 2.64, 10.32], [-1.7, 6.36, 10.97], [-0.0, 4.38, 11.46], [-3.4, 1.38, 12.05], [-1.7, 8.16, 12.58], [-1.7, 3.12, 13.22], [-3.4, 5.56, 13.94], [-0.0, 0.52, 14.58], [-1.7, 7.31, 15.12], [-1.71, 4.34, 15.7], [-3.4, 2.34, 16.22], [-10.2, 6.04, 16.89], [-1.69, 8.45, 17.52], [-1.75, 3.48, 18.27], [-0.08, 1.5, 18.61], [-3.4, 7.26, 19.3], [-1.73, 5.38, 20.02], [-1.65, 0.21, 20.26], [-10.21, 8.43, 6.8], [-6.81, 3.32, 7.28], [-8.52, 1.44, 7.94], [-8.51, 7.22, 8.47], [-10.21, 5.17, 8.82], [-6.81, 0.16, 9.66], [-8.51, 2.64, 10.32], [-8.51, 6.36, 10.97], [-6.81, 4.38, 11.46], [-10.21, 1.38, 12.05], [-8.51, 8.16, 12.58], [-8.51, 3.12, 13.22], [-10.21, 5.56, 13.94], [-6.81, 0.52, 14.58], [-8.51, 7.31, 15.12], [-8.51, 4.34, 15.66], [-0.02, 2.35, 16.14], [-6.81, 6.04, 16.88], [-8.51, 8.51, 17.52], [-8.51, 3.4, 18.14], [-6.72, 1.5, 18.61], [-10.06, 7.24, 19.35], [-8.49, 5.05, 19.9], [-8.49, 0.75, 20.22], [-5.13, 2.82, 33.52], [-3.44, 2.82, 31.29], [-4.29, 4.29, 30.11], [-5.15, 2.83, 28.93], [-3.45, 2.83, 26.71], [-5.14, 2.85, 24.47], [-4.3, 4.28, 23.24], [-3.46, 2.82, 22.08], [-0.02, 2.82, 33.52], [-8.54, 2.82, 31.29], [-9.4, 4.29, 30.11], [-0.04, 2.83, 28.93], [-8.55, 2.83, 26.71], [-0.04, 2.84, 24.48], [-9.39, 4.29, 23.3], [-8.57, 2.83, 22.03], [-2.57, 1.36, 33.52], [-0.88, 1.36, 31.29], [-1.74, 2.83, 30.11], [-2.59, 1.37, 28.93], [-0.89, 1.37, 26.71], [-2.6, 1.39, 24.48], [-1.76, 2.84, 23.27], [-0.82, 1.4, 22.22], [-5.13, 8.66, 33.52], [-3.44, 8.66, 31.29], [-4.29, 1.37, 30.11], [-5.15, 8.67, 28.93], [-3.45, 8.67, 26.71], [-5.13, 8.67, 24.49], [-4.3, 1.39, 23.3], [-3.4, 8.69, 22.15], [-7.68, 1.36, 33.52], [-5.99, 1.36, 31.29], [-6.85, 2.83, 30.11], [-7.7, 1.37, 28.93], [-6.0, 1.37, 26.71], [-7.69, 1.38, 24.51], [-6.88, 2.84, 23.34], [-6.04, 1.4, 22.21], [-0.02, 8.66, 33.52], [-8.54, 8.66, 31.29], [-9.4, 1.37, 30.11], [-0.04, 8.67, 28.93], [-8.55, 8.67, 26.71], [-0.05, 8.66, 24.54], [-9.37, 1.35, 23.37], [-8.54, 8.56, 22.34], [-2.57, 7.2, 33.52], [-0.88, 7.2, 31.29], [-1.74, 8.67, 30.11], [-2.59, 7.21, 28.93], [-0.89, 7.21, 26.71], [-2.59, 7.19, 24.49], [-1.72, 8.68, 23.38], [-0.92, 7.21, 22.12], [-5.13, 5.74, 33.52], [-3.44, 5.74, 31.29], [-4.29, 7.21, 30.11], [-5.15, 5.75, 28.93], [-3.45, 5.75, 26.71], [-5.14, 5.74, 24.46], [-4.27, 7.21, 23.29], [-3.42, 5.76, 22.08], [-7.68, 7.2, 33.52], [-5.99, 7.2, 31.29], [-6.85, 8.67, 30.11], [-7.7, 7.21, 28.93], [-6.0, 7.21, 26.71], [-7.67, 7.18, 24.53], [-6.81, 8.65, 23.35], [-5.94, 7.21, 22.1], [-0.02, 5.74, 33.52], [-8.54, 5.74, 31.29], [-9.4, 7.21, 30.11], [-0.04, 5.75, 28.93], [-8.55, 5.75, 26.71], [-0.06, 5.72, 24.5], [-9.45, 7.17, 23.42], [-8.56, 5.8, 22.2], [-2.57, 4.28, 33.52], [-0.88, 4.28, 31.29], [-1.74, 5.75, 30.11], [-2.59, 4.29, 28.93], [-0.89, 4.29, 26.71], [-2.61, 4.28, 24.45], [-1.74, 5.74, 23.31], [-0.85, 4.28, 22.1], [-7.68, 4.28, 33.52], [-5.99, 4.28, 31.29], [-6.85, 5.75, 30.11], [-7.7, 4.29, 28.93], [-6.0, 4.29, 26.71], [-7.7, 4.29, 24.47], [-6.84, 5.75, 23.29], [-6.03, 4.27, 22.1]], "relaxed_positions_A": [[-6.81, 8.43, 6.8], [-3.4, 3.32, 7.28], [-5.11, 1.44, 7.94], [-5.11, 7.22, 8.47], [-6.81, 5.17, 8.82], [-3.41, 0.16, 9.66], [-5.11, 2.64, 10.32], [-5.11, 6.36, 10.97], [-3.41, 4.38, 11.46], [-6.81, 1.38, 12.05], [-5.11, 8.16, 12.58], [-5.11, 3.12, 13.22], [-6.81, 5.56, 13.94], [-3.4, 0.52, 14.58], [-5.11, 7.31, 15.12], [-5.09, 4.34, 15.7], [-6.79, 2.37, 16.16], [-3.4, 6.07, 16.87], [-5.12, 8.48, 17.52], [-5.03, 3.5, 18.33], [-3.4, 1.41, 18.69], [-6.95, 7.29, 19.36], [-5.1, 5.43, 20.09], [-5.13, 0.22, 20.32], [-3.4, 8.43, 6.8], [0.0, 3.32, 7.28], [-1.71, 1.44, 7.94], [-1.7, 7.22, 8.47], [-3.4, 5.17, 8.82], [-0.0, 0.16, 9.66], [-1.7, 2.64, 10.32], [-1.7, 6.36, 10.97], [-0.0, 4.38, 11.46], [-3.4, 1.38, 12.05], [-1.7, 8.16, 12.58], [-1.7, 3.12, 13.22], [-3.4, 5.56, 13.94], [0.0, 0.52, 14.58], [-1.7, 7.31, 15.12], [-1.71, 4.34, 15.7], [-3.4, 2.36, 16.23], [-10.2, 6.06, 16.88], [-1.67, 8.48, 17.52], [-1.77, 3.5, 18.31], [-0.05, 1.53, 18.63], [-3.38, 7.26, 19.34], [-1.7, 5.39, 20.03], [-1.65, 0.23, 20.31], [-10.21, 8.43, 6.8], [-6.81, 3.32, 7.28], [-8.52, 1.44, 7.94], [-8.51, 7.22, 8.47], [-10.21, 5.17, 8.82], [-6.81, 0.16, 9.66], [-8.51, 2.64, 10.32], [-8.51, 6.36, 10.97], [-6.81, 4.38, 11.46], [-10.21, 1.38, 12.05], [-8.51, 8.16, 12.58], [-8.51, 3.12, 13.22], [-10.21, 5.56, 13.94], [-6.81, 0.52, 14.58], [-8.51, 7.31, 15.12], [-8.51, 4.34, 15.65], [-0.01, 2.36, 16.17], [-6.82, 6.06, 16.88], [-8.51, 8.54, 17.53], [-8.5, 3.45, 18.15], [-6.73, 1.51, 18.61], [-10.08, 7.28, 19.36], [-8.48, 5.15, 19.87], [-8.47, 0.75, 20.26], [-5.14, 2.81, 33.63], [-3.45, 2.81, 31.39], [-4.31, 4.27, 30.21], [-5.16, 2.81, 29.03], [-3.46, 2.81, 26.82], [-5.16, 2.83, 24.56], [-4.32, 4.27, 23.35], [-3.49, 2.82, 22.19], [-0.04, 2.81, 33.63], [-8.56, 2.81, 31.39], [-9.42, 4.27, 30.21], [-0.06, 2.81, 29.03], [-8.57, 2.81, 26.82], [-0.04, 2.83, 24.56], [-9.4, 4.27, 23.34], [-8.56, 2.79, 22.12], [-2.59, 1.35, 33.63], [-0.9, 1.35, 31.39], [-1.76, 2.81, 30.21], [-2.61, 1.35, 29.03], [-0.91, 1.35, 26.82], [-2.61, 1.37, 24.58], [-1.77, 2.83, 23.36], [-0.85, 1.38, 22.31], [-5.14, 8.65, 33.63], [-3.45, 8.65, 31.39], [-4.31, 1.35, 30.21], [-5.16, 8.65, 29.03], [-3.46, 8.66, 26.82], [-5.15, 8.65, 24.58], [-4.31, 1.38, 23.4], [-3.42, 8.69, 22.26], [-7.7, 1.35, 33.63], [-6.01, 1.35, 31.39], [-6.86, 2.81, 30.21], [-7.72, 1.35, 29.03], [-6.02, 1.35, 26.82], [-7.71, 1.36, 24.59], [-6.89, 2.83, 23.39], [-6.04, 1.39, 22.28], [-0.04, 8.65, 33.63], [-8.56, 8.65, 31.39], [-9.42, 1.35, 30.21], [-0.06, 8.65, 29.03], [-8.57, 8.66, 26.82], [-0.06, 8.65, 24.61], [-9.38, 1.35, 23.43], [-8.57, 8.55, 22.38], [-2.59, 7.19, 33.63], [-0.9, 7.19, 31.39], [-1.76, 8.65, 30.21], [-2.61, 7.19, 29.03], [-0.91, 7.2, 26.82], [-2.6, 7.18, 24.56], [-1.74, 8.67, 23.46], [-0.94, 7.22, 22.18], [-5.14, 5.73, 33.63], [-3.45, 5.73, 31.39], [-4.31, 7.19, 30.21], [-5.16, 5.73, 29.03], [-3.46, 5.74, 26.82], [-5.16, 5.73, 24.54], [-4.28, 7.2, 23.37], [-3.43, 5.72, 22.14], [-7.7, 7.19, 33.63], [-6.01, 7.19, 31.39], [-6.86, 8.65, 30.21], [-7.72, 7.19, 29.03], [-6.02, 7.2, 26.82], [-7.69, 7.17, 24.59], [-6.84, 8.65, 23.4], [-5.94, 7.21, 22.16], [-0.04, 5.73, 33.63], [-8.56, 5.73, 31.39], [-9.42, 7.19, 30.21], [-0.06, 5.73, 29.03], [-8.57, 5.74, 26.82], [-0.06, 5.7, 24.56], [-9.46, 7.16, 23.47], [-8.58, 5.78, 22.23], [-2.59, 4.27, 33.63], [-0.9, 4.27, 31.39], [-1.76, 5.73, 30.21], [-2.61, 4.27, 29.03], [-0.91, 4.27, 26.82], [-2.62, 4.28, 24.54], [-1.75, 5.72, 23.38], [-0.9, 4.28, 22.16], [-7.7, 4.27, 33.63], [-6.01, 4.27, 31.39], [-6.86, 5.73, 30.21], [-7.72, 4.27, 29.03], [-6.02, 4.27, 26.82], [-7.72, 4.27, 24.54], [-6.85, 5.73, 23.34], [-6.03, 4.27, 22.17]], "largest_force_eV_per_A": 0.048}, "notes_on_the_results": {"warnings": ["NbAs₂ has few states at its Fermi level, which its faces, strain or doping can therefore move, and it's calculated without spin–orbit coupling. On this k-mesh its slab shows a gap of 0.16 eV, within which that level is unsure, and the standard errors allow half of it."]}, "run_times": ["structure search with the learned potential PET-MAD and D3 (168 atoms): 173 s on 16 vCPUs (AMD EPYC).", "r²SCAN+rVV10 relaxation of a slab in our DFT code, 3 runs (72 to 168 atoms): 226 to 573 s each on 16 vCPUs (Intel Xeon).", "r²SCAN+rVV10 single point of a slab in our DFT code (168 atoms): 486 s on 60 vCPUs (AMD EPYC).", "r²SCAN+rVV10 single point of a slab in our DFT code, 2 runs (72 to 96 atoms): 125 to 157 s each on 16 vCPUs (AMD EPYC, Intel Xeon)."]}